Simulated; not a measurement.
{"formula": "TlPbTeI", "space_group": "R3m", "property": "effective masses", "method": {"name": "r²SCAN+rVV10 without spin–orbit coupling or phonons, as the bare bands' conductivity masses, averaged over each edge's carriers at 300 K", "program": "The DFT code and BoltzTraP2 26.3.1"}, "notes": ["A carrier's mass is the harmonic mean over directions.", "The distance to the next band is the least at one k-point, among the states within 0.1 eV of the edge.", "Spin–orbit coupling on its heavy atoms can change the masses markedly.", "Coordinates of k are in the reciprocal axes of the conventional cell.", "The remaining notes are on the crystal's structure and ground state.", "The ground state's two gaps alone don't show whether spin–orbit coupling has inverted the bands.", "Without spin–orbit coupling, the gap in r²SCAN+rVV10 of a compound of Pb, Bi or Po can be far wider than the real one, as it is in PbTe and Bi₂Te₃.", "With spin–orbit coupling a gap in r²SCAN+rVV10 is usually too narrow, unless the bands are inverted, so it needn't be nearer the real one than the gap without."], "caution": "Some of these results are doubtful; see the notes after them.", "structure": {"cell": {"a": 4.586, "c": 25.068}, "sites": [["Tl", "3a", 0, 0, 0], ["Pb", "3a", 0, 0, 0.1818], ["Te", "3a", 0, 0, 0.582], ["I", "3a", 0, 0, 0.7614]], "relaxed_in": "r²SCAN+rVV10", "starting_structure": "a calculated one from the Alexandria database"}, "values": {"electron_mass_mₑ": 0.45, "electron_masses_by_direction_mₑ": {"in the ab plane": 0.36, "along c": 0.84}, "electron_density_of_states_mass_mₑ": 1.4, "effective_density_of_conduction_states_at_300_K_per_cm3": 4.3e+19, "conduction_bottom_at": "zone-boundary point k = (0.5, 0, 0.5)", "distance_to_the_next_conduction_band_eV": 1.08, "hole_mass_mₑ": 0.34, "hole_masses_by_direction_mₑ": {"in the ab plane": 0.3, "along c": 0.48}, "hole_density_of_states_mass_mₑ": 0.33, "effective_density_of_valence_states_at_300_K_per_cm3": 4.8e+18, "valence_top_at": "Γ", "distance_to_the_next_valence_band_eV": 1.08}, "ground_state": {"method": "r²SCAN+rVV10", "program": "dft", "energy_above_hull_meV_per_atom": 51, "magnetic_order": "none"}, "notes_on_the_results": {"on_the_method": {"known_error": "Spin–orbit coupling takes much of this crystal's gap, so these masses can be far off, which our tests don't cover."}}, "run_times": {"this_property": ["r²SCAN+rVV10 single point with band energies, 5 runs (4 atoms, 64 k-points): from 6 s (bands at 1 k-point) to 52 s (bands at 253 k-points) on 4 vCPUs (Intel Xeon), summing to 2.2 min.", "r²SCAN+rVV10 single point with band energies, 2 runs (4 atoms, 64 k-points, bands at 320 k-points): 13 to 15 s each on 16 vCPUs (Intel Xeon).", "BoltzTraP2, band interpolation and Boltzmann transport (4 atoms, 2 bands, 735 irreducible k-points): 25 s on 4 vCPUs (Intel Xeon).", "Together these used 18 vCPU-minutes."]}}